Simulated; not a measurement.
{"formula": "CaBi2", "space_group": "Cmcm", "property": "relaxed structure and ground state", "method": {"name": "PBE+D3", "program": "dft", "in_general": "The crystal is relaxed with density functional theory in a plane-wave PAW code, using PBE+D3, with spin. That is PBE, a GGA functional, with the D3(BJ) correction for dispersion forces. DFT starts from a learned potential's guess (PET-MAD or PET-OMat) where that lies near the starting structure, and from the starting structure too where the guess goes far. A few collinear magnetic orders are tried wherever a moment survives, and the relaxation keeps the starting symmetry unless such an order lowers it. All this is at 0 K, for perfectly ordered crystals, without zero-point energy, spin–orbit coupling or a Hubbard U."}, "values": {"volume_Å3_per_atom": 29.76, "density_g_per_cm3": 8.52, "formation_energy_eV_per_atom": -0.611, "band_gap_eV": 0.0, "magnetic_order": "none"}, "structure": {"cell": {"a": 4.703, "b": 16.764, "c": 4.529}, "sites": [["Ca", "4c", 0, 0.0973, 0.25], ["Bi", "4c", 0, 0.4331, 0.25], ["Bi", "4c", 0, 0.7426, 0.25]], "relaxed_in": "PBE+D3", "starting_structure": "a measured one from the Crystallography Open Database", "before_relaxation": {"space_group": "Cmcm", "cell": {"a": 4.697, "b": 17.069, "c": 4.613}, "sites": [["Ca", "4c", 0, 0.0974, 0.25], ["Bi", "4c", 0, 0.4342, 0.25], ["Bi", "4c", 0, 0.7449, 0.25]]}}, "measured": ["Measured at an unlisted temperature: a = 4.697 Å, b = 17.069 Å and c = 4.613 Å (Winiarski et al., Physical Chemistry Chemical Physics, 2016; COD 7226121). The relaxed volume is 3.5% smaller. In the measured cell, the relaxed fractional coordinates put every atom within 0.04 Å of its measured place."], "notes_on_the_results": {"notes": ["Relaxed CaBi₂: space group Cmcm, 6 atoms in the primitive cell, 29.76 Å³ per atom, 8.52 g/cm³", "Neighbours: Ca has 10 Bi at 3.30 to 3.62 Å and 2 Ca at 3.97 Å. Bi1 has 2 Bi at 3.19 Å and 6 Ca (4 at 3.30 and 2 at 3.62 Å). Bi2 has 4 Bi at 3.27 Å and 4 Ca (2 at 3.39 and 2 at 3.51 Å).", "Formation energy: −0.611 eV per atom, from fcc Ca (space group Fm-3m) and rhombohedral Bi (space group R-3m).", "Magnetism: no moments survive from a start with parallel spins.", "Band gap (PBE+D3): none, so it is a metal. The density of states at the Fermi level, averaged over about 0.1 eV, is 0.33 per eV per atom."]}, "run_times": {"this_calculation": ["PBE+D3 single point, 4 runs (6 atoms): from 5 s (224 k-points, light settings) to 16 s (512 k-points) on 4 vCPUs, summing to 37 s.", "PBE+D3 relaxation (6 atoms, 224 k-points, 6 steps): 18 s on 4 vCPUs (Intel Xeon).", "PBE+D3 relaxation (6 atoms, 512 k-points, 5 steps): 10 s on 16 vCPUs (AMD EPYC).", "PBE+D3 single point with band energies (6 atoms, 280 k-points, bands at 220 k-points): 12 s on 4 vCPUs (AMD EPYC).", "s-dftd3, D3 dispersion energies at several volumes (6 atoms): 2 s on 4 vCPUs (AMD EPYC).", "Together these used 7.3 vCPU-minutes."]}}